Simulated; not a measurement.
{"formula": "NH4MnPO4·H2O", "space_group": "Pnma", "property": "orbital make-up of the electronic states", "method": {"name": "r²SCAN+U+rVV10 (U = 1.7 eV on Mn), with Löwdin's projections of the states", "program": "our DFT code", "known_error": "In our tests on eleven compounds of Cr to Ni, VASP's U, which acts on other orbitals than our DFT code's, gave the d states 1 to 9 points more of the valence edge, in one made the lowest empty state another band's, and moved the d states' centre up by up to 0.4 eV and the anion's p down by up to 0.6 in the five where those were compared, while another choice of orbitals often changes a share by 10 to 60% of itself."}, "notes": ["Our DFT code projects the states on free atoms' orbitals, made orthogonal by Löwdin's method, and our own script averages over energy, so counts and shares are approximate.", "A shell's centre is the mean energy of the middle 80% of its filled states, over all its element's atoms, and its marks are the means around their 10% and 90% points. Its count includes its share of the bonds, so a formally empty shell has one too.", "What a shell has below the lowest energy that is counted, as in the 2s bands of N, O and F, is left out, so its count can be short.", "Energies are from the valence-band top, and states are counted down to −12 eV. A shell may have gaps between its marks, so its centre is a mean and needn't be a level. Weight in a distant band can pull a mark far out, and the centre too.", "The U lowers the filled states of the shell that it acts on and raises the empty ones, so these figures depend on its size.", "The shares of the highest filled and the lowest empty state are means over any states that are degenerate with them. Those within 0.3 eV can differ, since a flatter band nearby can outweigh that state.", "The remaining notes are on the crystal's structure and ground state.", "In our tests on oxides of divalent Mn or Ni, the gap in r²SCAN with a U was mostly too narrow, by up to 1.8 eV.", "r²SCAN+U+rVV10 can choose the wrong magnetic order, or give one to a crystal that really has none."], "caution": "Some of these results are doubtful; see the notes after them.", "structure": {"cell": {"a": 17.586, "b": 5.703, "c": 4.826}, "sites": [["N", "4c", 0.0139, 0.25, 0.2461], ["H", "4c", 0.4785, 0.25, 0.4275], ["H", "4c", 0.4822, 0.25, 0.0706], ["H", "8d", 0.0469, 0.1013, 0.2433], ["H", "8d", 0.1506, 0.1141, 0.8178], ["Mn", "4c", 0.2377, 0.25, 0.3738], ["P", "4c", 0.3504, 0.25, 0.8062], ["O", "4c", 0.1441, 0.25, 0.6968], ["O", "4c", 0.3347, 0.25, 0.1158], ["O", "4c", 0.4367, 0.25, 0.7533], ["O", "8d", 0.1867, 0.5336, 0.1617]], "relaxed_in": "r²SCAN+U+rVV10 (U = 1.7 eV on Mn)", "starting_structure": "a calculated one from the Materials Project"}, "values": {"filled_shells": {"N 2p": {"electrons_per_atom": 4.2, "centre_eV": -8.42, "lower_mark_eV": -9.1, "upper_mark_eV": -5.9}, "H 1s": {"electrons_per_atom": 0.4, "centre_eV": -8.59, "lower_mark_eV": -9.2, "upper_mark_eV": -7.0}, "Mn 3d": {"electrons_per_atom": 5.2, "centre_eV": -2.04, "lower_mark_eV": -4.9, "upper_mark_eV": -0.2}, "P 3p": {"electrons_per_atom": 1.1, "centre_eV": -6.04, "lower_mark_eV": -7.2, "upper_mark_eV": -3.7}, "O 2p": {"electrons_per_atom": 5.1, "centre_eV": -4.18, "lower_mark_eV": -7.8, "upper_mark_eV": -1.7}}, "shares_within_0.3_eV_of_the_valence_band_top_percent": {"Mn 3d": 56, "O 2p": 39, "the rest": 4}, "shares_within_0.3_eV_of_the_conduction_band_bottom_percent": {"H 1s": 34, "O 2p": 2, "the rest": 63}, "shares_of_the_highest_filled_state_percent": {"Mn 3d": 51, "O 2p": 46, "the rest": 3}, "shares_of_the_lowest_empty_state_percent": {"H 1s": 34, "O 2p": 1, "the rest": 65}}, "ground_state": {"method": "r²SCAN+U+rVV10", "program": "our DFT code", "energy_above_hull_meV_per_atom": 0, "magnetic_order": "antiferromagnetic"}, "notes_on_the_results": {"notes": ["The rest of the states lies in shells that aren't named, such as most elements' outer s, or in no orbital, as between the atoms. At the conduction-band bottom it is so large that the named shells are a poor description. Most metals' empty p shells aren't projected on, so their neighbours' counts and shares take in part of that weight."]}, "run_times": {"this_property": ["Our DFT code, r²SCAN+U+rVV10 single point with density of states (56 atoms, 75 k-points, 480-point k-mesh for the density of states, spin-polarised): 9.9 min on 16 vCPUs (AMD EPYC)."]}}